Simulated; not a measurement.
{"formula": "Sc6Sb3As2Te", "space_group": "C2/m", "property": "Mössbauer parameters", "of": {"nucleus": "121Sb"}, "method": {"name": "r²SCAN", "program": "dft", "known_error": "In our tests its isomer shifts missed 16 measured ones by 0.5 mm/s on average, and its quadrupole couplings missed 83 measured ones of various elements, three of them Sb's, by 10% in the median."}, "notes": ["The parameters are for atoms at rest. Velocities are for the γ ray of 37.13 keV. The coupling is eQVzz, for the ground level's tabulated quadrupole moment Q of −543 mb (Stone, IAEA, INDC(NDS)-0833, 2021). A site's number counts its element's sites in the structure's order.", "The isomer shift is against InSb, from the density at the nucleus by a straight line that is fitted to the measured shifts of 16 sites. In our tests that line put InSb itself at +0.47 mm/s, and not at zero. How well it ranks similar crystals hasn't been tested.", "Spin–orbit coupling is left out, which can move the gradients at and beside Sb and Te. In our tests it moved some heavy elements' by next to nothing, and Bi's in Bi₂Se₃ by over half."], "structure": {"cell": {"a": 17.722, "b": 4.051, "c": 8.155, "beta": 103.49}, "sites": [["Sc", "4i", 0.1725, 0, 0.0729], ["Sc", "4i", 0.1725, 0, 0.6018], ["Sc", "4i", 0.4915, 0, 0.2388], ["Sb", "2a", 0, 0, 0], ["Sb", "4i", 0.3378, 0, 0.6677], ["As", "4i", 0.3318, 0, 0.1654], ["Te", "2c", 0, 0, 0.5]], "relaxed_in": "r²SCAN", "starting_structure": "a calculated one from the Alexandria database"}, "values": {"sites": {"Sb1": {"isomer_shift_mm_per_s": 1.36, "quadrupole_coupling_mm_per_s": -2.12, "Vzz_1e21_V_per_m2": 4.83, "asymmetry": 0.04, "Vzz_axis": "towards a neighbouring Sc"}, "Sb2": {"isomer_shift_mm_per_s": 1.31, "quadrupole_coupling_mm_per_s": 1.16, "Vzz_1e21_V_per_m2": -2.65, "asymmetry": 0.37, "Vzz_axis": "towards a neighbouring Sc"}}, "mean_isomer_shift_mm_per_s": 1.33}, "ground_state": {"method": "r²SCAN", "program": "dft", "energy_above_hull_meV_per_atom": 37, "magnetic_order": "none"}, "notes_on_the_results": {"notes": ["By Löwdin's projections, Sb1's valence shell holds 1.58 s and 4.07 p electrons, of which the p orbital along the axis of Vzz holds 1.35 electrons, and the two across it 1.36 each on average; Sb2's valence shell holds 1.61 s and 4.09 p electrons, of which the p orbital along the axis of Vzz holds 1.37 electrons, and the two across it 1.36 each on average. These counts move charge from anions to cations, so they compare only between sites with like neighbours, and to about 0.03 electron. In our tests an imbalance of under 0.2 electron followed the gradient poorly. In a few test crystals an s electron was worth about −19 mm/s of shift, and a p electron +1."]}, "run_times": {"this_property": ["r²SCAN single point with electric field gradients, 2 runs (12 atoms): 14 s (288 k-points) and 26 s (756 k-points) on 16 vCPUs (AMD EPYC).", "r²SCAN single point (12 atoms, 288 k-points): 24 s on 16 vCPUs (AMD EPYC).", "Together these used 17 vCPU-minutes."]}}